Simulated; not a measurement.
{"material": "amorphous AlN on InAs", "family": "amorphous insulators on silicon, germanium and other cubic channels", "design": {"channel": "InAs", "host": "Al", "guest": "Al", "share": 0.4, "nitrogen": 1}, "what": "one periodic stack of amorphous AlN and InAs(001), with two interfaces", "formula": "Al109In48As40N117", "method": "A stack is periodic, with two abrupt interfaces on InAs(001), and has no native oxide, interlayer, hydrogen or fixed charge. Both of the channel's faces end in In. The insulator has just enough extra anions to take the electrons of the faces' cut bonds. The insulator was melted and quenched between the faces by the learned potential PET-MAD, with every mass set to 25 u, under restraints that keep the channel whole, its back bonds free of anions, the anions apart and the film unpolarised. Then r²SCAN relaxed it for up to about eight steps at one k-point, with the channel's inner planes held, and lined up the two sides by the potentials at their atoms. The insulator's edges are medians over 6 cells of the glass alone, which PET-MAD quenched and r²SCAN relaxed. They are from PBE0 with 1/ε∞ of exact exchange, in one snapshot of PET-MAD's zero-point and 300 K vibrations. The channel's edges are HSE06's at r²SCAN's lattice, with the valence edge raised as spin–orbit coupling raises r²SCAN's. The code is our DFT code, but for the channel's lattice and spin–orbit shift and the glass's ε∞, which are VASP's.", "check_against_measurements": {"summary": "This method failed its check, against internal photoemission from one group on 12 channels and photoemission from seven groups on silicon. Between channels, a change in the insulator's conduction edge over the channel's valence edge was 0.68 eV off (root mean square), where 0.5 was allowed and predicting no change gives 0.70. A change of insulator was 0.69 eV off for electrons, against 0.64, and 0.87 for holes, against 0.92. Without silica, both were about twice as far off as predicting no change. Against internal photoemission, the conduction edges of insulators other than silica lay 0.5 eV too low on silicon, on average, and 0.5 eV too high on germanium. Barriers for holes were 0.7 eV too high on average, and Al₂O₃'s and HfO₂'s on silicon 0.9 to 2.3 eV too high. Nine of the alloy channels weren't compared, SiGe among them. The channel's gap, which the barrier for electrons subtracts, is unchecked, as are the density, the permittivity and the bonds.", "properties": {}}, "caveats": ["The potential feels no long-range field, and it sets where the ions near the interface end up, and so the interface's dipole. Melting eight pairs again in r²SCAN moved their mean barriers by up to 0.7 eV, and the standard errors leave that out.", "A stack has a gap if r²SCAN gives it over 0.3 eV at its one k-point. The others are averaged in, and the mean is unsound if they are the majority.", "By our own rule, a cell is partly crystallised if its cations' strongest Bragg peak is over half a perfect crystal's. Glassy ones have 0.15 to 0.4 of it, and some lie between.", "The hybrid's gaps of these glasses can miss those of real films by about 2 eV either way. Silica's is 9.9 eV against a measured 8.9 (Afanas'ev and Stesmans, 2000)."], "this_stack": {"electron_barrier_ev": 2.91, "hole_barrier_ev": 0.493, "r2scan_gap_at_one_k_point_ev": 0.13}, "mean_of_all_stacks": {"electron_barrier_ev": 2.413, "hole_barrier_ev": 0.99, "percent_with_a_gap": 70.0}, "partly_crystallised": false, "strongest_bragg_peak_of_the_cations": 0.211, "mean_atom_of_the_channel_faces": {"bonds_to_insulator_anions": 1.688, "bonds_to_insulator_cations": 0.562, "bonds_along_the_face": 0.0, "share_with_under_four_bonds": 0.375}, "largest_force_left_ev_angstrom": 0.14, "quench_ps": 13.8, "structure_from_learned_potential": {"lattice_angstrom": [[12.219, 0.0, 0.0], [0.0, 12.219, 0.0], [0.0, 0.0, 35.276]], "sites_fractional": [["In", 0.0279, 0.0503, 0.4363], ["In", 0.1939, 0.2216, 0.4308], ["In", 0.9661, 0.4744, 0.4499], ["In", 0.2103, 0.7567, 0.4395], ["In", 0.5025, 0.9982, 0.409], ["In", 0.7609, 0.2969, 0.4301], ["In", 0.5032, 0.542, 0.4305], ["In", 0.7497, 0.7607, 0.444], ["As", 0.1075, 0.3877, 0.3939], ["As", 0.3646, 0.1413, 0.3865], ["As", 0.1159, 0.8902, 0.391], ["As", 0.3526, 0.6398, 0.3906], ["As", 0.6145, 0.3953, 0.3891], ["As", 0.8676, 0.1392, 0.3918], ["As", 0.6529, 0.8704, 0.384], ["As", 0.8755, 0.6263, 0.3994], ["In", 0.9979, 0.2549, 0.3473], ["In", 0.2501, 0.9995, 0.3456], ["In", 0.9973, 0.7481, 0.3497], ["In", 0.2442, 0.4975, 0.3477], ["In", 0.5016, 0.2558, 0.3453], ["In", 0.7624, 0.0115, 0.3445], ["In", 0.5003, 0.7497, 0.3466], ["In", 0.7584, 0.5107, 0.3479], ["As", 0.125, 0.125, 0.3031], ["As", 0.375, 0.375, 0.3031], ["As", 0.125, 0.625, 0.3031], ["As", 0.375, 0.875, 0.3031], ["As", 0.625, 0.125, 0.3031], ["As", 0.875, 0.375, 0.3031], ["As", 0.625, 0.625, 0.3031], ["As", 0.875, 0.875, 0.3031], ["In", 0.0, 0.0, 0.2598], ["In", 0.25, 0.25, 0.2598], ["In", 0.0, 0.5, 0.2598], ["In", 0.25, 0.75, 0.2598], ["In", 0.5, 0.0, 0.2598], ["In", 0.75, 0.25, 0.2598], ["In", 0.5, 0.5, 0.2598], ["In", 0.75, 0.75, 0.2598], ["As", 0.125, 0.375, 0.2165], ["As", 0.375, 0.125, 0.2165], ["As", 0.125, 0.875, 0.2165], ["As", 0.375, 0.625, 0.2165], ["As", 0.625, 0.375, 0.2165], ["As", 0.875, 0.125, 0.2165], ["As", 0.625, 0.875, 0.2165], ["As", 0.875, 0.625, 0.2165], ["In", 0.0, 0.25, 0.1732], ["In", 0.25, 0.0, 0.1732], ["In", 0.0, 0.75, 0.1732], ["In", 0.25, 0.5, 0.1732], ["In", 0.5, 0.25, 0.1732], ["In", 0.75, 0.0, 0.1732], ["In", 0.5, 0.75, 0.1732], ["In", 0.75, 0.5, 0.1732], ["As", 0.125, 0.125, 0.1299], ["As", 0.375, 0.375, 0.1299], ["As", 0.125, 0.625, 0.1299], ["As", 0.375, 0.875, 0.1299], ["As", 0.625, 0.125, 0.1299], ["As", 0.875, 0.375, 0.1299], ["As", 0.625, 0.625, 0.1299], ["As", 0.875, 0.875, 0.1299], ["In", 0.9912, 0.015, 0.0852], ["In", 0.2501, 0.2504, 0.0886], ["In", 0.994, 0.5044, 0.0837], ["In", 0.2597, 0.7458, 0.0865], ["In", 0.5071, 0.9946, 0.089], ["In", 0.7536, 0.2509, 0.085], ["In", 0.4982, 0.5043, 0.0863], ["In", 0.7731, 0.7273, 0.0867], ["As", 0.1172, 0.3621, 0.0437], ["As", 0.4033, 0.1438, 0.0498], ["As", 0.1597, 0.9125, 0.0496], ["As", 0.3918, 0.6385, 0.0379], ["As", 0.6394, 0.3961, 0.043], ["As", 0.8693, 0.1326, 0.0353], ["As", 0.6408, 0.8613, 0.0501], ["As", 0.8964, 0.6334, 0.0315], ["In", 0.0014, 0.2578, 0.9875], ["In", 0.2755, 0.0448, 0.004], ["In", 0.0529, 0.8092, 0.0001], ["In", 0.2536, 0.4954, 0.0118], ["In", 0.5324, 0.2552, 0.0033], ["In", 0.7843, 0.9414, 0.0025], ["In", 0.5687, 0.7475, 0.9927], ["In", 0.7358, 0.5021, 0.9851], ["N", 0.2238, 0.5164, 0.521], ["N", 0.0776, 0.5627, 0.8977], ["N", 0.6759, 0.006, 0.6566], ["Al", 0.7827, 0.9921, 0.8782], ["Al", 0.18, 0.0172, 0.6336], ["Al", 0.0365, 0.2685, 0.9059], ["N", 0.6784, 0.6458, 0.8063], ["N", 0.8345, 0.6523, 0.5705], ["Al", 0.3, 0.635, 0.7919], ["Al", 0.7872, 0.348, 0.771], ["Al", 0.1445, 0.4875, 0.7896], ["N", 0.4774, 0.526, 0.4932], ["Al", 0.9348, 0.0417, 0.9352], ["N", 0.6125, 0.4945, 0.8626], ["Al", 0.4761, 0.9536, 0.801], ["Al", 0.4676, 0.7846, 0.4639], ["N", 0.3402, 0.9719, 0.8246], ["Al", 0.3824, 0.4607, 0.9337], ["Al", 0.9389, 0.6188, 0.8907], ["Al", 0.7781, 0.7921, 0.5485], ["N", 0.4429, 0.3412, 0.7439], ["N", 0.8664, 0.7381, 0.9156], ["N", 0.7308, 0.2643, 0.627], ["N", 0.3006, 0.1248, 0.9547], ["Al", 0.5962, 0.3769, 0.7436], ["Al", 0.039, 0.3701, 0.703], ["N", 0.5833, 0.157, 0.7347], ["N", 0.7264, 0.5394, 0.5108], ["Al", 0.2091, 0.7863, 0.6655], ["N", 0.1853, 0.2494, 0.8854], ["Al", 0.4591, 0.9794, 0.5946], ["Al", 0.1302, 0.6523, 0.862], ["Al", 0.6242, 0.1514, 0.6285], ["Al", 0.7179, 0.4133, 0.6082], ["Al", 0.6095, 0.8631, 0.7542], ["N", 0.6472, 0.3202, 0.7937], ["N", 0.7387, 0.3796, 0.9425], ["Al", 0.1109, 0.6341, 0.5178], ["N", 0.7353, 0.3599, 0.7188], ["N", 0.1521, 0.6877, 0.6996], ["N", 0.077, 0.3091, 0.5396], ["Al", 0.181, 0.1439, 0.7137], ["N", 0.9819, 0.7121, 0.8526], ["N", 0.3314, 0.0282, 0.6172], ["Al", 0.8038, 0.4801, 0.6914], ["Al", 0.3687, 0.1448, 0.6499], ["N", 0.3356, 0.7437, 0.4858], ["Al", 0.5078, 0.386, 0.509], ["Al", 0.9196, 0.1208, 0.8064], ["Al", 0.2805, 0.0872, 0.797], ["Al", 0.6138, 0.1727, 0.4956], ["N", 0.2926, 0.4804, 0.7772], ["N", 0.4314, 0.5749, 0.9039], ["Al", 0.4696, 0.1964, 0.5553], ["N", 0.9796, 0.7425, 0.762], ["Al", 0.8583, 0.6201, 0.5162], ["Al", 0.3579, 0.5872, 0.6492], ["N", 0.7349, 0.9154, 0.5773], ["Al", 0.5931, 0.068, 0.6949], ["Al", 0.7441, 0.5341, 0.8353], ["Al", 0.9721, 0.8541, 0.5042], ["N", 0.8911, 0.1221, 0.5579], ["Al", 0.3655, 0.8004, 0.7393], ["N", 0.0514, 0.4796, 0.7438], ["Al", 0.1166, 0.4735, 0.9337], ["N", 0.9129, 0.3825, 0.6748], ["Al", 0.7705, 0.7457, 0.6953], ["N", 0.3127, 0.4811, 0.6065], ["Al", 0.6636, 0.7709, 0.8378], ["N", 0.9546, 0.0231, 0.7623], ["Al", 0.8602, 0.3997, 0.9132], ["N", 0.5606, 0.1039, 0.5837], ["Al", 0.5309, 0.6463, 0.7134], ["N", 0.8038, 0.0925, 0.8377], ["Al", 0.4238, 0.7923, 0.6514], ["Al", 0.8772, 0.8973, 0.7475], ["N", 0.6342, 0.3177, 0.4935], ["Al", 0.7189, 0.9859, 0.8102], ["Al", 0.6637, 0.8764, 0.6251], ["N", 0.6494, 0.6312, 0.9552], ["Al", 0.6355, 0.002, 0.5496], ["N", 0.3324, 0.1353, 0.7024], ["Al", 0.6944, 0.5903, 0.5605], ["N", 0.9863, 0.5428, 0.5093], ["Al", 0.4285, 0.183, 0.9353], ["N", 0.5568, 0.827, 0.8053], ["N", 0.6425, 0.245, 0.8771], ["N", 0.1262, 0.4249, 0.6659], ["N", 0.213, 0.0364, 0.7542], ["Al", 0.2241, 0.8479, 0.9111], ["N", 0.6534, 0.8787, 0.9533], ["N", 0.1193, 0.8749, 0.6365], ["N", 0.1172, 0.0966, 0.6709], ["Al", 0.3494, 0.996, 0.8778], ["N", 0.5148, 0.8495, 0.6146], ["Al", 0.6038, 0.6227, 0.4992], ["N", 0.4601, 0.9308, 0.7478], ["N", 0.0344, 0.4865, 0.5925], ["Al", 0.3813, 0.7123, 0.8777], ["Al", 0.0169, 0.327, 0.7715], ["N", 0.2, 0.9926, 0.8919], ["Al", 0.587, 0.5938, 0.9054], ["N", 0.2388, 0.8699, 0.563], ["Al", 0.8019, 0.2743, 0.6783], ["N", 0.712, 0.7407, 0.6444], ["N", 0.6187, 0.7379, 0.8881], ["Al", 0.5079, 0.7796, 0.563], ["N", 0.2516, 0.7829, 0.7734], ["Al", 0.8442, 0.242, 0.5884], ["Al", 0.2589, 0.0388, 0.5645], ["Al", 0.933, 0.4151, 0.8399], ["Al", 0.2413, 0.8486, 0.8214], ["Al", 0.9329, 0.5863, 0.7556], ["Al", 0.4353, 0.9924, 0.5021], ["Al", 0.6181, 0.2978, 0.9276], ["Al", 0.5917, 0.3517, 0.8434], ["N", 0.5844, 0.6935, 0.4539], ["N", 0.4702, 0.9265, 0.4584], ["N", 0.1104, 0.7756, 0.4922], ["N", 0.0742, 0.2448, 0.7315], ["N", 0.3998, 0.8598, 0.9028], ["N", 0.6424, 0.7424, 0.7258], ["N", 0.1189, 0.054, 0.5838], ["N", 0.2682, 0.2846, 0.479], ["N", 0.2824, 0.0126, 0.5078], ["Al", 0.9732, 0.8503, 0.6524], ["N", 0.3169, 0.5024, 0.6905], ["Al", 0.821, 0.0008, 0.6726], ["N", 0.5745, 0.1577, 0.9548], ["N", 0.9546, 0.9436, 0.8907], ["Al", 0.4505, 0.5092, 0.578], ["Al", 0.33, 0.3149, 0.5873], ["N", 0.0726, 0.373, 0.817], ["Al", 0.4576, 0.513, 0.8545], ["Al", 0.8904, 0.8168, 0.8673], ["N", 0.4556, 0.3591, 0.557], ["N", 0.0432, 0.1466, 0.9386], ["Al", 0.3629, 0.3491, 0.7913], ["Al", 0.2691, 0.3956, 0.6551], ["N", 0.6303, 0.7175, 0.5416], ["N", 0.7722, 0.873, 0.8439], ["N", 0.3159, 0.1881, 0.5575], ["N", 0.1451, 0.6253, 0.8094], ["N", 0.2495, 0.466, 0.9549], ["N", 0.9552, 0.7082, 0.6364], ["Al", 0.66, 0.0437, 0.9373], ["Al", 0.1882, 0.1225, 0.9206], ["N", 0.0671, 0.1102, 0.8249], ["Al", 0.9762, 0.836, 0.931], ["Al", 0.0104, 0.6408, 0.5956], ["N", 0.4675, 0.3376, 0.9395], ["Al", 0.9442, 0.1515, 0.7331], ["Al", 0.6977, 0.6165, 0.7545], ["Al", 0.3152, 0.1656, 0.505], ["Al", 0.0947, 0.8959, 0.5818], ["N", 0.9619, 0.8721, 0.5568], ["N", 0.9987, 0.3807, 0.9417], ["Al", 0.184, 0.52, 0.577], ["Al", 0.7228, 0.75, 0.9298], ["N", 0.096, 0.8911, 0.8186], ["Al", 0.1875, 0.367, 0.5111], ["N", 0.8516, 0.5078, 0.8742], ["Al", 0.8796, 0.9792, 0.5823], ["N", 0.7366, 0.9381, 0.7619], ["N", 0.4718, 0.1444, 0.5042], ["N", 0.7984, 0.0917, 0.9199], ["Al", 0.7913, 0.198, 0.8767], ["N", 0.432, 0.3666, 0.8407], ["Al", 0.6092, 0.1764, 0.7827], ["Al", 0.1394, 0.2428, 0.8343], ["N", 0.4165, 0.1373, 0.8832], ["Al", 0.7609, 0.3905, 0.5103], ["N", 0.4937, 0.6469, 0.6627], ["N", 0.578, 0.5244, 0.7396], ["Al", 0.0108, 0.387, 0.6322], ["N", 0.9288, 0.924, 0.9715], ["N", 0.7524, 0.5232, 0.644], ["N", 0.9164, 0.9892, 0.6322], ["Al", 0.0377, 0.7509, 0.8089], ["N", 0.8705, 0.1409, 0.6882], ["Al", 0.9738, 0.4205, 0.549], ["N", 0.8923, 0.2409, 0.7746], ["N", 0.9813, 0.2441, 0.6141], ["N", 0.2376, 0.7583, 0.8676], ["N", 0.91, 0.2935, 0.8754], ["N", 0.599, 0.5199, 0.5937], ["Al", 0.1648, 0.5416, 0.6986], ["Al", 0.043, 0.1801, 0.5692], ["Al", 0.6227, 0.6113, 0.6385], ["N", 0.4225, 0.6646, 0.7503], ["Al", 0.9855, 0.1239, 0.6488], ["N", 0.1176, 0.8029, 0.9443], ["N", 0.4122, 0.6395, 0.8299], ["Al", 0.2401, 0.8602, 0.5113], ["Al", 0.8526, 0.0723, 0.5106], ["Al", 0.1266, 0.7406, 0.745], ["N", 0.8685, 0.8671, 0.6958], ["N", 0.3313, 0.8595, 0.6912], ["N", 0.3156, 0.2733, 0.6352], ["Al", 0.3397, 0.9938, 0.7204], ["N", 0.7043, 0.0653, 0.5075], ["N", 0.8506, 0.4729, 0.796], ["Al", 0.3384, 0.2541, 0.8613], ["N", 0.8188, 0.3771, 0.5619], ["Al", 0.5529, 0.8695, 0.9067], ["N", 0.496, 0.9248, 0.544], ["Al", 0.5615, 0.1149, 0.8652], ["Al", 0.272, 0.7339, 0.5823], ["N", 0.618, 0.9962, 0.8896], ["N", 0.3021, 0.7164, 0.6324], ["N", 0.8412, 0.7646, 0.4979], ["Al", 0.8233, 0.6558, 0.6249], ["Al", 0.0884, 0.0016, 0.7827], ["Al", 0.3534, 0.6059, 0.5121], ["Al", 0.3946, 0.4911, 0.7363], ["N", 0.5754, 0.0663, 0.8147], ["N", 0.4018, 0.6578, 0.56], ["N", 0.2817, 0.2289, 0.8113], ["N", 0.945, 0.9898, 0.4822], ["Al", 0.4575, 0.2173, 0.7132], ["N", 0.8189, 0.6057, 0.7216], ["N", 0.861, 0.3548, 0.472], ["N", 0.1393, 0.6651, 0.5696], ["Al", 0.0756, 0.9877, 0.8599], ["Al", 0.5187, 0.68, 0.7951], ["N", 0.5147, 0.1648, 0.664]]}, "structure_after_r2scan": {"lattice_angstrom": [[12.219, 0.0, 0.0], [0.0, 12.219, 0.0], [0.0, 0.0, 35.276]], "sites_fractional": [["In", 0.9698, 0.9939, 0.4311], ["In", 0.2405, 0.2546, 0.4229], ["In", 0.9436, 0.4523, 0.453], ["In", 0.1928, 0.7288, 0.4416], ["In", 0.5046, 0.9859, 0.4164], ["In", 0.7282, 0.279, 0.4347], ["In", 0.4872, 0.5231, 0.4295], ["In", 0.7332, 0.7358, 0.4468], ["As", 0.1024, 0.3889, 0.3936], ["As", 0.3738, 0.1275, 0.3852], ["As", 0.1147, 0.8767, 0.3928], ["As", 0.3453, 0.6345, 0.3895], ["As", 0.6084, 0.3895, 0.388], ["As", 0.8574, 0.1374, 0.3915], ["As", 0.6512, 0.862, 0.387], ["As", 0.8703, 0.6144, 0.4007], ["In", 0.9966, 0.2498, 0.3478], ["In", 0.2435, 0.9933, 0.3461], ["In", 0.9916, 0.7412, 0.3502], ["In", 0.241, 0.4942, 0.3464], ["In", 0.5008, 0.2524, 0.3442], ["In", 0.7553, 0.0041, 0.3451], ["In", 0.4976, 0.7474, 0.3478], ["In", 0.7554, 0.5065, 0.3484], ["As", 0.125, 0.125, 0.3031], ["As", 0.375, 0.375, 0.3031], ["As", 0.125, 0.625, 0.3031], ["As", 0.375, 0.875, 0.3031], ["As", 0.625, 0.125, 0.3031], ["As", 0.875, 0.375, 0.3031], ["As", 0.625, 0.625, 0.3031], ["As", 0.875, 0.875, 0.3031], ["In", 0.0, 0.0, 0.2598], ["In", 0.25, 0.25, 0.2598], ["In", 0.0, 0.5, 0.2598], ["In", 0.25, 0.75, 0.2598], ["In", 0.5, 0.0, 0.2598], ["In", 0.75, 0.25, 0.2598], ["In", 0.5, 0.5, 0.2598], ["In", 0.75, 0.75, 0.2598], ["As", 0.125, 0.375, 0.2165], ["As", 0.375, 0.125, 0.2165], ["As", 0.125, 0.875, 0.2165], ["As", 0.375, 0.625, 0.2165], ["As", 0.625, 0.375, 0.2165], ["As", 0.875, 0.125, 0.2165], ["As", 0.625, 0.875, 0.2165], ["As", 0.875, 0.625, 0.2165], ["In", 0.0, 0.25, 0.1732], ["In", 0.25, 0.0, 0.1732], ["In", 0.0, 0.75, 0.1732], ["In", 0.25, 0.5, 0.1732], ["In", 0.5, 0.25, 0.1732], ["In", 0.75, 0.0, 0.1732], ["In", 0.5, 0.75, 0.1732], ["In", 0.75, 0.5, 0.1732], ["As", 0.125, 0.125, 0.1299], ["As", 0.375, 0.375, 0.1299], ["As", 0.125, 0.625, 0.1299], ["As", 0.375, 0.875, 0.1299], ["As", 0.625, 0.125, 0.1299], ["As", 0.875, 0.375, 0.1299], ["As", 0.625, 0.625, 0.1299], ["As", 0.875, 0.875, 0.1299], ["In", 0.9929, 0.0097, 0.0854], ["In", 0.2464, 0.2528, 0.0881], ["In", 0.9938, 0.5027, 0.0834], ["In", 0.26, 0.7439, 0.0863], ["In", 0.5073, 0.9933, 0.0886], ["In", 0.7566, 0.2446, 0.0846], ["In", 0.4994, 0.5011, 0.0855], ["In", 0.7701, 0.7297, 0.0859], ["As", 0.1031, 0.3498, 0.0434], ["As", 0.3918, 0.1357, 0.0501], ["As", 0.1491, 0.8971, 0.049], ["As", 0.3826, 0.6256, 0.0363], ["As", 0.6281, 0.3753, 0.0432], ["As", 0.861, 0.1123, 0.0359], ["As", 0.6242, 0.8489, 0.0488], ["As", 0.8875, 0.6239, 0.0319], ["In", 0.9868, 0.2274, 0.9868], ["In", 0.2636, 0.0282, 0.0059], ["In", 0.0389, 0.7834, 0.0018], ["In", 0.2405, 0.4803, 0.0105], ["In", 0.5146, 0.2383, 0.0006], ["In", 0.7709, 0.9151, 0.0012], ["In", 0.5534, 0.7212, 0.9918], ["In", 0.7134, 0.4678, 0.983], ["N", 0.202, 0.4792, 0.5205], ["N", 0.0624, 0.5253, 0.8968], ["N", 0.6545, 0.9684, 0.6567], ["Al", 0.7656, 0.9552, 0.8784], ["Al", 0.1592, 0.9797, 0.6346], ["Al", 0.0209, 0.2328, 0.9055], ["N", 0.6574, 0.6069, 0.8058], ["N", 0.8049, 0.6175, 0.5714], ["Al", 0.2832, 0.5973, 0.7911], ["Al", 0.768, 0.3103, 0.7712], ["Al", 0.1258, 0.4497, 0.7894], ["N", 0.4578, 0.4943, 0.4911], ["Al", 0.9201, 0.0075, 0.9346], ["N", 0.5951, 0.4563, 0.863], ["Al", 0.4579, 0.9169, 0.801], ["Al", 0.4465, 0.7544, 0.4638], ["N", 0.3219, 0.9349, 0.8248], ["Al", 0.3691, 0.4267, 0.9336], ["Al", 0.9228, 0.582, 0.8907], ["Al", 0.7503, 0.7554, 0.5497], ["N", 0.424, 0.3012, 0.7445], ["N", 0.8514, 0.7023, 0.9164], ["N", 0.7097, 0.228, 0.6275], ["N", 0.2846, 0.0968, 0.955], ["Al", 0.5769, 0.3374, 0.7434], ["Al", 0.0191, 0.3317, 0.7035], ["N", 0.564, 0.1186, 0.7347], ["N", 0.7025, 0.5038, 0.5118], ["Al", 0.1889, 0.7476, 0.6667], ["N", 0.1686, 0.2136, 0.8853], ["Al", 0.4374, 0.9443, 0.5948], ["Al", 0.1126, 0.6155, 0.8607], ["Al", 0.6022, 0.1155, 0.6282], ["Al", 0.6971, 0.3771, 0.6092], ["Al", 0.5909, 0.8255, 0.7544], ["N", 0.6281, 0.2818, 0.7938], ["N", 0.7256, 0.3407, 0.9432], ["Al", 0.0897, 0.5984, 0.5194], ["N", 0.7165, 0.3221, 0.7194], ["N", 0.1356, 0.646, 0.701], ["N", 0.0536, 0.2719, 0.5406], ["Al", 0.1604, 0.1056, 0.714], ["N", 0.9653, 0.6759, 0.8531], ["N", 0.31, 0.9926, 0.6172], ["Al", 0.7843, 0.4425, 0.6918], ["Al", 0.3493, 0.1076, 0.6502], ["N", 0.3161, 0.7102, 0.4866], ["Al", 0.4951, 0.3575, 0.509], ["Al", 0.9014, 0.0829, 0.8063], ["Al", 0.2612, 0.049, 0.7968], ["Al", 0.5908, 0.1368, 0.4952], ["N", 0.2746, 0.443, 0.7772], ["N", 0.4152, 0.5403, 0.9037], ["Al", 0.4464, 0.1625, 0.5541], ["N", 0.9601, 0.7049, 0.762], ["Al", 0.8349, 0.585, 0.5194], ["Al", 0.3386, 0.5495, 0.65], ["N", 0.7121, 0.8803, 0.5773], ["Al", 0.5747, 0.0317, 0.6947], ["Al", 0.7253, 0.4965, 0.8348], ["Al", 0.9508, 0.8158, 0.5063], ["N", 0.8678, 0.0846, 0.5583], ["Al", 0.3469, 0.7634, 0.7399], ["N", 0.031, 0.4403, 0.7444], ["Al", 0.1034, 0.4375, 0.9329], ["N", 0.8933, 0.3449, 0.6753], ["Al", 0.7506, 0.708, 0.6956], ["N", 0.2926, 0.4427, 0.6063], ["Al", 0.648, 0.7331, 0.8371], ["N", 0.9353, 0.9858, 0.7627], ["Al", 0.8449, 0.364, 0.913], ["N", 0.5383, 0.0698, 0.5828], ["Al", 0.51, 0.6103, 0.7138], ["N", 0.7861, 0.0548, 0.838], ["Al", 0.4026, 0.7546, 0.6518], ["Al", 0.8582, 0.86, 0.7473], ["N", 0.6182, 0.2821, 0.492], ["Al", 0.7009, 0.948, 0.8106], ["Al", 0.6416, 0.8395, 0.6254], ["N", 0.6318, 0.5975, 0.9547], ["Al", 0.6118, 0.9656, 0.5495], ["N", 0.3118, 0.0976, 0.7028], ["Al", 0.6667, 0.5565, 0.5615], ["N", 0.9638, 0.5094, 0.5121], ["Al", 0.414, 0.1483, 0.9352], ["N", 0.5388, 0.791, 0.806], ["N", 0.6264, 0.2082, 0.8771], ["N", 0.1082, 0.3843, 0.6667], ["N", 0.1934, 0.998, 0.7545], ["Al", 0.2066, 0.8109, 0.9114], ["N", 0.6368, 0.8422, 0.9531], ["N", 0.0985, 0.8367, 0.6378], ["N", 0.0955, 0.0598, 0.6713], ["Al", 0.3327, 0.9582, 0.8776], ["N", 0.4921, 0.8133, 0.6144], ["Al", 0.5841, 0.5916, 0.4992], ["N", 0.4414, 0.8935, 0.7481], ["N", 0.0163, 0.4482, 0.5942], ["Al", 0.3622, 0.6755, 0.8775], ["Al", 0.9978, 0.2894, 0.7716], ["N", 0.1837, 0.9563, 0.8928], ["Al", 0.5703, 0.5587, 0.9043], ["N", 0.2181, 0.8324, 0.5645], ["Al", 0.7822, 0.2364, 0.6789], ["N", 0.6911, 0.7044, 0.6447], ["N", 0.6043, 0.7016, 0.8876], ["Al", 0.483, 0.7444, 0.5633], ["N", 0.2333, 0.7444, 0.7738], ["Al", 0.8227, 0.2042, 0.5894], ["Al", 0.2375, 0.005, 0.5656], ["Al", 0.915, 0.3781, 0.8397], ["Al", 0.2229, 0.8112, 0.8212], ["Al", 0.9132, 0.5488, 0.7554], ["Al", 0.4102, 0.9575, 0.5024], ["Al", 0.6054, 0.2606, 0.9271], ["Al", 0.5736, 0.3141, 0.8432], ["N", 0.5685, 0.6687, 0.4546], ["N", 0.4368, 0.8954, 0.4567], ["N", 0.0896, 0.7398, 0.4932], ["N", 0.0551, 0.2072, 0.7322], ["N", 0.384, 0.8223, 0.9024], ["N", 0.6227, 0.7041, 0.7263], ["N", 0.0977, 0.0176, 0.5848], ["N", 0.2342, 0.2434, 0.4792], ["N", 0.2584, 0.9768, 0.5088], ["Al", 0.9517, 0.8127, 0.653], ["N", 0.2997, 0.4621, 0.6906], ["Al", 0.7994, 0.9626, 0.673], ["N", 0.5593, 0.1242, 0.9554], ["N", 0.9392, 0.9068, 0.8916], ["Al", 0.4292, 0.4736, 0.5785], ["Al", 0.3104, 0.281, 0.5871], ["N", 0.0544, 0.3355, 0.8171], ["Al", 0.4401, 0.4757, 0.8543], ["Al", 0.8747, 0.7806, 0.8681], ["N", 0.4371, 0.3252, 0.5554], ["N", 0.0282, 0.1125, 0.9391], ["Al", 0.344, 0.3111, 0.7912], ["Al", 0.2509, 0.3566, 0.6552], ["N", 0.6049, 0.6833, 0.5415], ["N", 0.7562, 0.8357, 0.8446], ["N", 0.2929, 0.1557, 0.5568], ["N", 0.1254, 0.589, 0.8081], ["N", 0.2361, 0.4329, 0.9551], ["N", 0.9345, 0.6683, 0.6383], ["Al", 0.6422, 0.0089, 0.9372], ["Al", 0.1725, 0.0874, 0.9205], ["N", 0.0486, 0.0728, 0.8255], ["Al", 0.9605, 0.8002, 0.932], ["Al", 0.9991, 0.6008, 0.5999], ["N", 0.4559, 0.3049, 0.9417], ["Al", 0.9249, 0.1138, 0.7333], ["Al", 0.6754, 0.5766, 0.7539], ["Al", 0.2889, 0.1273, 0.5048], ["Al", 0.0749, 0.8606, 0.5831], ["N", 0.9431, 0.8368, 0.558], ["N", 0.9845, 0.3462, 0.9415], ["Al", 0.1652, 0.4802, 0.577], ["Al", 0.7066, 0.7139, 0.9289], ["N", 0.0776, 0.8544, 0.8191], ["Al", 0.1616, 0.3301, 0.5121], ["N", 0.8342, 0.4718, 0.8743], ["Al", 0.858, 0.9418, 0.5832], ["N", 0.7181, 0.9005, 0.7624], ["N", 0.4477, 0.1108, 0.5025], ["N", 0.7821, 0.0552, 0.9202], ["Al", 0.7751, 0.1612, 0.8763], ["N", 0.4134, 0.3291, 0.8412], ["Al", 0.592, 0.138, 0.7825], ["Al", 0.1213, 0.2054, 0.834], ["N", 0.3998, 0.1006, 0.8838], ["Al", 0.7438, 0.3575, 0.5123], ["N", 0.4732, 0.6112, 0.6633], ["N", 0.5551, 0.4843, 0.738], ["Al", 0.9915, 0.3471, 0.6333], ["N", 0.9154, 0.8932, 0.9722], ["N", 0.7313, 0.4868, 0.6448], ["N", 0.8952, 0.9513, 0.6328], ["Al", 0.0165, 0.7164, 0.809], ["N", 0.8491, 0.1025, 0.6888], ["Al", 0.9527, 0.3832, 0.5513], ["N", 0.8734, 0.2035, 0.7751], ["N", 0.9593, 0.2058, 0.6146], ["N", 0.2188, 0.7217, 0.8679], ["N", 0.8934, 0.2572, 0.8758], ["N", 0.5764, 0.4833, 0.5947], ["Al", 0.1484, 0.5001, 0.6996], ["Al", 0.0207, 0.1424, 0.5701], ["Al", 0.6025, 0.5747, 0.6396], ["N", 0.4051, 0.6286, 0.7514], ["Al", 0.9636, 0.0856, 0.6494], ["N", 0.102, 0.7696, 0.946], ["N", 0.3927, 0.6021, 0.8302], ["Al", 0.2188, 0.826, 0.5133], ["Al", 0.8272, 0.0338, 0.5117], ["Al", 0.1091, 0.6964, 0.7467], ["N", 0.8478, 0.8293, 0.696], ["N", 0.3118, 0.8215, 0.6917], ["N", 0.3005, 0.2366, 0.6346], ["Al", 0.3204, 0.956, 0.7206], ["N", 0.6798, 0.0277, 0.5064], ["N", 0.8303, 0.4344, 0.7971], ["Al", 0.3203, 0.2156, 0.8609], ["N", 0.7985, 0.3404, 0.5631], ["Al", 0.5364, 0.8324, 0.9056], ["N", 0.4728, 0.8897, 0.5437], ["Al", 0.5448, 0.0781, 0.8651], ["Al", 0.2509, 0.6962, 0.5834], ["N", 0.6021, 0.9599, 0.8898], ["N", 0.2812, 0.6776, 0.6333], ["N", 0.8195, 0.729, 0.5], ["Al", 0.8025, 0.6189, 0.625], ["Al", 0.069, 0.9639, 0.7829], ["Al", 0.3324, 0.5709, 0.5122], ["Al", 0.3797, 0.4512, 0.7362], ["N", 0.5575, 0.0292, 0.815], ["N", 0.3796, 0.6204, 0.5602], ["N", 0.2636, 0.1904, 0.8114], ["N", 0.9189, 0.9504, 0.4828], ["Al", 0.4378, 0.1778, 0.7135], ["N", 0.7983, 0.5678, 0.722], ["N", 0.8442, 0.327, 0.4729], ["N", 0.1203, 0.6257, 0.5708], ["Al", 0.0593, 0.9509, 0.8602], ["Al", 0.499, 0.6454, 0.7958], ["N", 0.4951, 0.1275, 0.6644]]}, "definitions": "The barrier for holes is the channel's valence edge less the insulator's, and that for electrons is the insulator's conduction edge less the channel's. By our own rule, the glass's valence edge passes over one filled level for every 20 anions, which in oxides usually puts it 0.2 to 0.7 eV under the highest, and with nitrogen can put it further. Its conduction edge passes over up to as many empty levels that are spread over fewer than ten atoms.", "run_times": ["r²SCAN and HSE06 on the channel's crystal in our DFT code (8 atoms): 52 s on 16 vCPUs (AMD EPYC).", "melt, quench and vibrations of the glass with PET-MAD, 6 runs (142 atoms): 3,089 to 3,964 s each on 4 vCPUs (AMD EPYC).", "r²SCAN relaxation of the glass in our DFT code, 6 runs (142 atoms): 77 to 174 s each on 16 vCPUs (AMD EPYC, Intel Xeon).", "levels of the glass in our DFT code, once with HSE06 and twice with dielectric-dependent PBE0, 6 runs (142 atoms): 147 to 551 s each on 16 vCPUs (AMD EPYC, Intel Xeon).", "melt and quench of the insulator on the channel with PET-MAD, 10 runs (314 atoms): 1,014 to 2,041 s each on 16 vCPUs (AMD EPYC, Intel Xeon).", "r²SCAN relaxation of the stack in our DFT code, 10 runs (314 atoms): 336 to 679 s each on 16 vCPUs (AMD EPYC, Intel Xeon)."]}